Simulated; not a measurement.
{"formula": "CaMg4", "space_group": "Immm", "property": "Bader charges", "method": {"name": "r²SCAN, with Bader's analysis of the density", "program": "our DFT code", "known_error": "In our tests on over 100 crystals, our DFT code's and VASP's mean charges of an element differed by 0.01 e in the median, and by about 0.3 e at most, in perchlorates, where our DFT code's match a calculation with all the electrons."}, "notes": ["Sites are numbered by element in the order of the structure's list, and are given only where an element's atoms differ by 0.05 e or more.", "A Bader charge is not an oxidation state: in a salt it's usually smaller, and in an alloy it also counts how the atoms share the space.", "Our own script averages the atoms' charges, and gives any maximum of the density on a bond between two like atoms of a non-metal or metalloid to those atoms.", "Electrons between the atoms, as in an electride, count as an atom's unless the density has a maximum there."], "values": {"mean_charges_e": {"Ca": 1.21, "Mg": -0.22}, "charges_of_unlike_sites_e": {"Mg1": -0.54, "Mg2": 0.1}, "mean_basin_volumes_Å3": {"Ca": 17.4, "Mg": 27.6}, "electrons_outside_the_atoms_per_formula_unit": 0.33}, "structure": {"cell": {"a": 3.485, "b": 5.179, "c": 14.591}, "sites": [["Ca", "2a", 0, 0, 0], ["Mg", "4i", 0, 0, 0.3967], ["Mg", "4j", 0.5, 0, 0.2167]], "relaxed_in": "r²SCAN", "starting_structure": "a calculated one from the Alexandria database"}, "ground_state": {"method": "r²SCAN", "program": "our DFT code", "energy_above_hull_meV_per_atom": 64, "magnetic_order": "none"}, "notes_on_the_results": {"notes": ["The density has maxima away from the nuclei, whose 0.33 electrons per formula unit belong to no atom.", "The basins leave out 3% of the cell, where the density is under 0.001 electrons per bohr³ or belongs to no atom."]}, "run_times": {"this_property": ["Our DFT code, r²SCAN single point with Bader charges (5 atoms, 768 k-points): 16 s on 4 vCPUs (AMD EPYC)."]}}